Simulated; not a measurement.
{"material": "amorphous SiO₂/largely crystalline HfO₂ with an oxide layer of 75% Lu and 25% Al", "family": "dipole layers between amorphous silica and largely crystalline hafnia", "design": {"dopant": "Al", "codopant": "Lu", "share": 75}, "added_cations_1e14_per_cm2": {"Al": 1.81, "Lu": 5.44}, "method": "Learned potentials made this structure. NEP89 quenched the two films, and PET-MAD relaxed them, and then, with every mass set to 25 u, melted the middle of the stack at 5000 K, held it at 3200 K for 4.5 ps, cooled it to 1400 K in 9 ps and then to 100 K, and relaxed it. r²SCAN at 500 eV (PAW, Γ point, dipole correction) then relaxed it for up to 12 steps, towards 0.12 eV/Å. Atoms tagged 0 stayed where the potentials put them, and those tagged 2 moved as one body. The undoped stacks' and crystalline oxides' values were calculated beforehand in the DFT code, with the same PAW files. A threshold shift is the vacuum step of a blank, which is the same stack with a layer of HfO₂, less this stack's.", "check_against_measurements": "This method missed its check: for six elements, differences between mean shifts were 0.32 V off, where 0.25 was allowed and predicting no change gives 0.44. That supports a large change's direction, and not its size. The other quantities are unchecked. Measured with Al alone, in other stacks: +40 mV for each 10¹⁴/cm² (Suarez-Segovia et al., IEEE Electron Device Letters), and +0.12 V for 0.56 nm of its oxide (Zheng et al., IEEE Transactions on Electron Devices, 2022). No measured shift was compared for Lu.", "limits": "There is no silicon channel, gate metal or fixed charge, and the layer was put at the interface by hand. The potentials have no explicit long-range electrostatics. PET-MAD's energies favour large dipoles more than r²SCAN's do, so it probably exaggerates differences between layers. The slab's free faces can set its gap. The melt's height is fixed by an assumed volume for each oxide, which the added thickness mostly repeats.", "note": "This is one small glass. Its step scatters from glass to glass by 0.6 to 1.2 V, depending on the layer, so only the mean of many is a prediction. A state's shares are as the DFT code divides it among the atoms, and another division would give other shares.", "zero_of_the_shifts": "The blank only adds HfO₂ to HfO₂, which should shift nothing, yet its vacuum step lies 0.26 ± 0.05 V from that of the stack with no layer, for an unknown cause. So the zero of these shifts is unsure by about that much, and those from the blank were mostly more negative than the measured ones. This layer's mean shift is negative from the blank and positive from the stack with no layer, so the calculation doesn't show which way it moves a threshold.", "threshold_shift_of_all_cells_V": {"mean": -0.116, "standard_error": 0.075, "cells": 128, "mean_from_the_stack_with_no_layer": 0.149}, "r2SCAN": {"vacuum_step_hafnia_less_silica_eV": -1.892, "slab_gap_eV": 3.745, "highest_filled_state_shares": {"Si": 0.04, "O": 0.91, "Hf": 0.0, "Lu": 0.05, "Al": 0.0}, "lowest_empty_state_shares": {"Si": 0.0, "O": 0.39, "Hf": 0.57, "Lu": 0.04, "Al": 0.0}, "threshold_shift_V": 0.366, "largest_force_left_eV_per_angstrom": 0.032, "dopants": {"Al": {"effective_coordination_number": 3.48, "oxygen_bond_angstrom": 1.732, "share_of_its_oxygens_on_Si": 0.43, "share_of_its_oxygens_on_Hf": 0.43}, "Lu": {"effective_coordination_number": 4.97, "oxygen_bond_angstrom": 2.192, "share_of_its_oxygens_on_Si": 0.36, "share_of_its_oxygens_on_Hf": 0.75}}, "Si_O_Si_bridges": 41, "oxygens_on_one_Si": 14, "O_O_bonds": 0}, "structure_from_the_learned_potentials": {"cell_angstrom": [10.5, 10.5, 29.0], "elements": "Si Si O O Si O Si O Si Si O O O O O O Si O O Si O O Si O O O O O Si O O O O Si O O Si Si O O Si O Si Si O O Si Si O O O O O O Si O O O O O O O Si O O Si O Si Si O O Si O O O Hf Hf O Hf Hf O Hf Hf O O O O O O Hf O O O O O O O O O Hf Hf O O O Hf Hf O O O Hf O O O O Hf O Hf O O Hf Hf O Hf Hf Hf Hf O O O O O Hf O Hf O O O O O Hf O O O Hf Lu Lu O O Lu O Lu Al O O O O O Lu Al O O O O Lu", "tags": "10101111000111100010000110110000000110011110001110101001110001100001000111221222111212212211122122212112111212222121112212112121112222112121112211111111111111111111", "positions_angstrom": [[2.707, 5.386, 12.445], [3.743, 7.962, 6.176], [1.343, 5.346, 11.586], [6.683, 7.696, 8.071], [10.391, 5.024, 10.896], [1.296, 7.943, 9.458], [6.172, 9.824, 11.999], [2.694, 5.616, 9.209], [7.82, 4.75, 7.229], [2.595, 2.684, 7.506], [5.491, 1.182, 6.342], [1.712, 10.021, 15.775], [6.379, 5.849, 12.819], [5.711, 0.616, 12.849], [6.023, 9.909, 10.396], [7.615, 5.301, 8.748], [2.109, 6.927, 8.486], [10.08, 1.79, 8.342], [6.134, 6.797, 10.475], [6.416, 6.373, 8.956], [4.412, 10.348, 8.305], [3.906, 3.559, 7.825], [4.159, 0.345, 6.768], [9.071, 7.804, 13.149], [7.825, 9.932, 12.324], [9.396, 4.462, 7.066], [9.449, 1.921, 12.808], [1.383, 1.324, 13.642], [6.806, 7.455, 6.459], [1.114, 6.364, 7.354], [6.284, 1.548, 8.839], [2.072, 2.208, 8.942], [2.573, 7.153, 5.324], [4.028, 4.717, 8.946], [5.128, 5.672, 8.293], [0.06, 3.671, 10.042], [10.172, 7.766, 9.491], [6.64, 1.864, 7.274], [7.368, 5.939, 6.204], [3.874, 6.434, 12.003], [1.182, 1.011, 15.231], [2.155, 5.872, 13.927], [9.205, 9.07, 12.148], [9.496, 8.738, 6.531], [3.752, 9.564, 5.876], [1.523, 3.654, 6.832], [0.235, 1.076, 12.454], [0.58, 2.22, 9.566], [4.531, 4.157, 10.362], [0.493, 5.216, 5.136], [9.191, 4.922, 11.97], [6.892, 3.44, 6.996], [6.608, 2.242, 17.856], [9.544, 8.254, 8.092], [1.056, 6.641, 5.762], [9.985, 6.209, 9.866], [9.433, 8.636, 10.631], [0.696, 1.304, 10.913], [3.296, 7.754, 7.741], [2.926, 1.389, 6.615], [8.011, 1.134, 6.876], [4.231, 1.268, 10.548], [5.466, 6.845, 11.958], [10.473, 7.84, 5.579], [5.292, 7.533, 5.844], [9.605, 1.288, 6.848], [10.063, 10.273, 6.466], [5.195, 0.534, 9.538], [0.107, 3.94, 6.128], [7.954, 8.522, 5.989], [10.096, 2.412, 5.74], [8.99, 7.794, 14.766], [2.435, 5.647, 16.598], [0.595, 7.973, 18.118], [1.915, 4.033, 22.047], [8.635, 0.532, 23.429], [10.22, 9.452, 16.769], [4.633, 7.538, 21.853], [3.388, 0.534, 23.438], [6.049, 2.284, 22.328], [8.785, 5.424, 19.55], [1.966, 7.09, 15.408], [5.386, 0.963, 18.995], [9.886, 4.036, 21.842], [8.646, 2.744, 19.412], [9.884, 0.535, 21.846], [4.684, 2.288, 23.805], [0.688, 9.237, 20.287], [4.634, 0.538, 21.85], [0.802, 5.784, 22.328], [8.609, 9.027, 19.917], [0.568, 2.064, 20.156], [8.626, 7.579, 17.816], [9.883, 7.536, 21.843], [1.914, 7.536, 22.048], [0.054, 7.791, 15.371], [9.932, 2.287, 23.803], [7.492, 9.285, 23.852], [7.491, 5.78, 23.857], [7.135, 9.027, 18.321], [6.049, 9.284, 22.33], [0.619, 0.318, 18.187], [5.72, 2.616, 20.171], [2.241, 2.285, 23.864], [9.696, 7.318, 19.59], [9.862, 0.204, 19.787], [0.742, 5.931, 20.143], [2.242, 9.285, 23.863], [5.851, 10.235, 17.328], [3.386, 7.535, 23.44], [7.164, 0.534, 22.037], [4.634, 4.042, 21.853], [1.914, 0.535, 22.05], [7.594, 4.68, 17.296], [0.801, 2.284, 22.332], [3.734, 7.86, 15.626], [5.993, 3.467, 16.274], [6.011, 5.46, 20.245], [9.933, 9.281, 23.803], [8.638, 7.531, 23.429], [10.293, 3.993, 19.66], [7.49, 2.282, 23.851], [4.328, 6.426, 17.303], [7.098, 4.094, 19.223], [0.8, 9.284, 22.331], [1.757, 2.011, 18.198], [7.164, 4.035, 22.038], [3.288, 3.927, 12.924], [1.966, 2.185, 16.078], [8.664, 0.01, 17.922], [7.16, 7.532, 22.045], [3.386, 4.034, 23.439], [9.933, 5.782, 23.8], [8.637, 4.032, 23.427], [3.477, 6.096, 19.189], [8.174, 6.509, 15.246], [4.684, 5.785, 23.814], [4.614, 2.477, 15.35], [2.241, 5.785, 23.859], [4.164, 4.399, 19.869], [0.135, 3.294, 17.792], [8.558, 9.174, 15.509], [4.686, 9.287, 23.809], [6.047, 5.782, 22.336], [7.588, 1.526, 13.571], [4.768, 2.723, 11.846], [5.607, 8.382, 12.49], [5.125, 4.354, 18.098], [3.142, 3.955, 15.121], [6.065, 9.763, 19.867], [3.85, 9.795, 16.636], [7.57, 4.7, 12.409], [7.63, 2.622, 15.392], [2.582, 3.408, 19.264], [3.587, 8.362, 18.08], [6.195, 7.279, 17.458], [10.442, 9.971, 12.642], [8.8, 2.134, 17.129], [7.659, 6.386, 16.895], [3.543, 0.895, 18.252], [10.133, 0.911, 15.745], [4.908, 5.137, 15.719], [6.814, 3.164, 12.488], [2.264, 7.777, 19.566]]}, "structure_after_r2SCAN": {"cell_angstrom": [10.5, 10.5, 29.0], "elements": "Si Si O O Si O Si O Si Si O O O O O O Si O O Si O O Si O O O O O Si O O O O Si O O Si Si O O Si O Si Si O O Si Si O O O O O O Si O O O O O O O Si O O Si O Si Si O O Si O O O Hf Hf O Hf Hf O Hf Hf O O O O O O Hf O O O O O O O O O Hf Hf O O O Hf Hf O O O Hf O O O O Hf O Hf O O Hf Hf O Hf Hf Hf Hf O O O O O Hf O Hf O O O O O Hf O O O Hf Lu Lu O O Lu O Lu Al O O O O O Lu Al O O O O Lu", "tags": "10101111000111100010000110110000000110011110001110101001110001100001000111221222111212212211122122212112111212222121112212112121112222112121112211111111111111111111", "positions_angstrom": [[2.686, 5.454, 12.404], [3.743, 7.962, 6.176], [1.314, 5.394, 11.571], [6.683, 7.696, 8.071], [10.37, 5.037, 10.878], [1.3, 7.939, 9.464], [6.169, 9.843, 11.989], [2.692, 5.611, 9.204], [7.82, 4.75, 7.229], [2.595, 2.684, 7.506], [5.491, 1.182, 6.342], [1.713, 10.137, 15.725], [6.361, 5.874, 12.828], [5.701, 0.631, 12.845], [6.01, 9.923, 10.391], [7.615, 5.301, 8.748], [2.109, 6.927, 8.486], [10.08, 1.79, 8.342], [6.16, 6.799, 10.48], [6.416, 6.373, 8.956], [4.412, 10.348, 8.305], [3.906, 3.559, 7.825], [4.159, 0.345, 6.768], [9.063, 7.833, 13.123], [7.819, 9.958, 12.301], [9.396, 4.462, 7.066], [9.447, 1.963, 12.77], [1.388, 1.381, 13.58], [6.806, 7.455, 6.459], [1.114, 6.364, 7.354], [6.284, 1.548, 8.839], [2.072, 2.208, 8.942], [2.573, 7.153, 5.324], [4.028, 4.717, 8.946], [5.128, 5.672, 8.293], [0.068, 3.673, 10.05], [10.176, 7.771, 9.486], [6.64, 1.864, 7.274], [7.368, 5.939, 6.204], [3.866, 6.476, 11.943], [1.172, 1.116, 15.17], [2.169, 5.997, 13.879], [9.201, 9.098, 12.127], [9.496, 8.738, 6.531], [3.752, 9.564, 5.876], [1.523, 3.654, 6.832], [0.222, 1.1, 12.42], [0.579, 2.225, 9.556], [4.524, 4.164, 10.366], [0.493, 5.216, 5.136], [9.166, 4.934, 11.948], [6.892, 3.44, 6.996], [6.628, 2.345, 17.796], [9.544, 8.254, 8.092], [1.056, 6.641, 5.762], [9.966, 6.218, 9.851], [9.445, 8.661, 10.618], [0.679, 1.28, 10.88], [3.296, 7.754, 7.741], [2.926, 1.389, 6.615], [8.011, 1.134, 6.876], [4.22, 1.287, 10.537], [5.461, 6.87, 11.946], [10.473, 7.84, 5.579], [5.292, 7.533, 5.844], [9.605, 1.288, 6.848], [10.063, 10.273, 6.466], [5.188, 0.547, 9.532], [0.107, 3.94, 6.128], [7.954, 8.522, 5.989], [10.096, 2.412, 5.74], [8.993, 7.849, 14.738], [2.425, 5.772, 16.552], [0.594, 8.12, 18.044], [1.926, 4.166, 21.97], [8.646, 0.665, 23.352], [10.22, 9.565, 16.703], [4.644, 7.67, 21.776], [3.399, 0.667, 23.361], [6.06, 2.416, 22.251], [8.818, 5.521, 19.491], [1.97, 7.206, 15.357], [5.4, 1.08, 18.913], [9.897, 4.169, 21.766], [8.686, 2.822, 19.373], [9.896, 0.668, 21.77], [4.695, 2.42, 23.728], [0.697, 9.385, 20.216], [4.645, 0.671, 21.774], [0.813, 5.917, 22.252], [8.627, 9.156, 19.838], [0.616, 2.187, 20.088], [8.617, 7.65, 17.784], [9.894, 7.668, 21.766], [1.925, 7.669, 21.971], [0.061, 7.899, 15.32], [9.943, 2.42, 23.726], [7.503, 9.418, 23.775], [7.503, 5.913, 23.78], [7.148, 9.138, 18.235], [6.06, 9.417, 22.254], [0.589, 0.478, 18.11], [5.723, 2.721, 20.109], [2.253, 2.417, 23.787], [9.7, 7.443, 19.526], [9.848, 0.353, 19.708], [0.769, 6.077, 20.067], [2.254, 9.418, 23.786], [5.85, 10.337, 17.257], [3.398, 7.667, 23.363], [7.175, 0.667, 21.96], [4.645, 4.174, 21.776], [1.925, 0.667, 21.973], [7.602, 4.761, 17.257], [0.812, 2.417, 22.255], [3.742, 7.96, 15.584], [5.991, 3.568, 16.214], [6.032, 5.568, 20.167], [9.944, 9.413, 23.726], [8.649, 7.663, 23.352], [10.344, 4.122, 19.578], [7.502, 2.414, 23.775], [4.337, 6.542, 17.24], [7.13, 4.185, 19.189], [0.812, 9.416, 22.254], [1.766, 2.141, 18.142], [7.175, 4.167, 21.961], [3.248, 3.998, 12.906], [1.938, 2.3, 16.012], [8.658, 0.117, 17.834], [7.172, 7.665, 21.968], [3.398, 4.167, 23.362], [9.944, 5.914, 23.723], [8.648, 4.164, 23.351], [3.523, 6.234, 19.139], [8.214, 6.549, 15.226], [4.695, 5.918, 23.738], [4.598, 2.58, 15.31], [2.252, 5.918, 23.782], [4.165, 4.508, 19.783], [0.125, 3.415, 17.714], [8.533, 9.227, 15.479], [4.697, 9.42, 23.732], [6.058, 5.915, 22.259], [7.586, 1.573, 13.534], [4.729, 2.737, 11.858], [5.596, 8.406, 12.488], [5.126, 4.439, 18.039], [3.125, 4.074, 15.087], [6.095, 9.896, 19.789], [3.859, 9.912, 16.558], [7.542, 4.733, 12.366], [7.623, 2.732, 15.318], [2.506, 3.63, 19.165], [3.593, 8.499, 18.026], [6.199, 7.378, 17.369], [10.424, 10.003, 12.65], [8.811, 2.264, 17.052], [7.665, 6.464, 16.858], [3.547, 1.047, 18.178], [10.114, 1.012, 15.655], [4.902, 5.24, 15.672], [6.796, 3.193, 12.436], [2.268, 7.902, 19.502]]}, "run_times": ["melt and quench of 2 cells with the learned potential PET-MAD, 64 runs (164 atoms): 2,341 to 5,345 s each on 4 vCPUs (AMD EPYC, Intel Xeon).", "r²SCAN relaxation, 128 runs (164 atoms): 129 to 1,800 s each on 16 vCPUs (AMD EPYC, Intel Xeon).", "HSE06 single point, 4 runs (164 atoms): 453 to 1,175 s each on 16 vCPUs (AMD EPYC, Intel Xeon)."]}